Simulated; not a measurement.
{"property": "capture of carriers at a defect's level", "host": "θ-Al₂O₃", "formula": "Al2O3", "space_group": "C2/m", "defect": "Hf on a site of Al", "symbol": "Hf_Al", "level": "(0/-1)", "lies_on": "site 2 of Al's 2 kinds (6 O at a mean 1.93 Å in the crystal)", "series": ["Capture at the levels of Hf_Al in θ-Al₂O₃", "Capture at the (0/-1) level of Hf_Al in θ-Al₂O₃, alone and with a neighbouring defect", "Capture at the (0/-1) level of defects on a site of Al in θ-Al₂O₃", "Capture at the (0/-1) level of Hf on a cation's site, in several hosts"], "method": "Every value is calculated by DFT, and not measured, in our plane-wave PAW DFT code. Each is under its method's name: the screened hybrid HSE06; DD-r²SCAN, which is r²SCAN with a share of 1/ε∞ = 0.332 of unscreened exact exchange; the middle-range hybrid HISS; or plain r²SCAN, whose gap is too narrow. The cell has 190 sites, on r²SCAN's lattice, with one mean-value k-point and smooth cutoffs centred on 510 eV (HSE06 and HISS) and 540 eV (DD-r²SCAN and r²SCAN). Each charge's start came from a search of many sites, shapes and spins in r²SCAN and HSE06, on an earlier build. HSE06 relaxed those starts. To find two states that a downhill path joins, one charge's structure is then given the other charge and relaxed. Each method relaxed both states at those spins, and followed each along the line through the minima, with closed shells kept unpolarised. Lower electronic states were searched for at both minima's structures, and not at the other points. The points take a looser SCF tolerance than the default, which moved a test's energy by under 0.2 meV. Where the carrier leaves its orbital on the defect, the difference of the two curves is extended as a straight line. Levels have Kumagai and Oba's correction (Phys. Rev. B 89, 195205), and count from that method's own band edges. The ions beyond the cell are added, as a second vibration that a point charge displaces, to the relaxation energies, Huang–Rhys factors, light, barriers and cross-sections. Cross-sections follow Alkauskas, Yan and Van de Walle (Phys. Rev. B 90, 075202), on each method's anharmonic curves. All take HSE06's electron–phonon coupling with the bands within 26 meV of the edge, uncorrected for the cell's charge, and a point charge's Sommerfeld factor at HSE06's harmonic mean mass. That analysis is by our own code. There is no spin–orbit coupling, dispersion term, vibrational entropy or narrowing of the gap by vibrations.", "lab_check": {"result": "This kind missed most of the marks that were set before it was compared with measurements. Only its levels passed. The figures are HSE06's, mostly for Si, Ge and GaN, and no gate oxide or silicon nitride was checked.", "levels": "Passed in HSE06 and DD-r²SCAN, and missed in the other two. 55 of 57 were found, and missed by 0.13 eV on average (10% of the gap), and by up to 0.67. DD-r²SCAN's missed by 0.13, HISS's by 0.18 and r²SCAN's by 0.28. Differences within a host missed by 0.14 eV, which is 90% of their mean size, though those over 0.2 eV had the right sign in 93% of pairs. The only three in oxides (Ga₂O₃ and ZnO) were all about 0.4 eV too shallow (34 to 71% of their depth). HSE06's gaps of GaN and AlN are 8% too narrow, and the other hybrids' 5 to 16% too wide. Oxides' gaps may be further off.", "relaxation_energies": "Missed. 20 were too large by 0.17 eV on average (53% of the measured mean), as an offset and not a factor, and the other hybrids' were larger still. In GaN about 0.07 eV of that comes from how the measured ones are defined. Changes within a host were good to 28%, and those over 0.1 eV had the right sign in 96% of pairs. Ten phonon energies were 37% too low, largely as they leave out the ions beyond the cell.", "light": "Missed. All 16 energies were too low, by 0.45 eV on average (17%; DD-r²SCAN's missed by 12% and HISS's by 11%) and by up to 1.3 in ZnO, though changes over 0.2 eV within a host all had the right sign. Ten widths in GaN were within 11% on average, but their order was unreliable.", "cross_sections": "Missed badly. 30 of 44 got a value. The 16 that release under three times their relaxation energy were off by a median factor of 10, and by up to 10⁵. The other 14 were off by a median factor of about 6,000, and by up to 10¹⁰ or more, nearly all too low, as were all 7 at attractive centres.", "barriers": "Missed. The cross-sections' own had a value for only 11, which missed by 0.02 eV on average, or as much as their size. Of the 16 classical barriers on the curves, 8 were under 0.1 eV, and the rest were 0.12 to 2.3 eV. So a high barrier or a small cross-section here doesn't show that the real capture is slow."}, "known_error": "A random sample, of 69 levels of 25 defects, was repeated in HSE06 in a cell about twice as large, at one k-point. In gaps over 2 eV the levels moved by 0.3% of the gap on average, the relaxation energies by 1.5% of their mean and the barriers by 5% of theirs. In narrower gaps those were 1.3%, 7% and 27%, the last mostly in a few cases. Cross-sections typically moved under twofold, but at worst by over 10⁵ (in Ge). By the later, fuller set of those repeats, about one in nine distances between the minima, and one in seven Huang–Rhys factors, moved by 10% or more. Searching 26 crossings in all coordinates changed their barriers by about 20% of their mean, and lowered 5 by over 0.1 eV. In a small cell, VASP's HSE06 repeated 172 sums of the two relaxation energies to 0.3% of their mean in the wider gaps, and to 0.5% in the narrower. In one more it ended in another electronic state, and was 55% higher. A barrier that rests on an extended curve is rough. Searching 61 defects again, with three times the random moves, found a lower state at 7 of their 183 stable charges (4%).", "definitions": "Q is the mass-weighted distance along the straight line from the higher charge's minimum (x = 0) to the lower's (x = 1). A charge's relaxation energy is its energy at the other's structure above its own minimum. Its phonon energy is from the cell's curvature along Q about that minimum, and its Huang–Rhys factor counts the phonons in its relaxation. A barrier on the curves is the least classical energy at which the two states meet, with the carrier at its band's edge. Tunnelling or a crossing off the line can make a real activation energy far lower, and a repulsive centre's field adds to it. Marcus's is (released − λ)²/4λ, for the mean relaxation energy λ, where the two are within twofold. A capture is inverted if it releases more than the final charge's relaxation energy. Light's energies are vertical ones, between the level and that band's edge. They're given where they lie in the gap and both charges keep the carrier on the defect, and don't show that it glows. A width is at half height, for a Gaussian. It takes one vibration along the line for all those in the cell, and so is narrower than they would give wherever soft and stiff ones both take part. A cross-section is for direct capture by many phonons alone, into one final structure, and is the coefficient over √(3kT/m), with the density-of-states mass. It leaves out capture through excited or hydrogen-like states, other vibrations, Auger capture and light, so a real one can be far larger. The carrier is taken to be in its band, though many oxides trap holes by themselves. A host's atom between the sites, with an empty site beside it, has sometimes just swung aside by about 1 Å, with its bonds whole. A small v is a vacancy.", "band_gap_eV": {"HSE06": 6.58, "DD-r²SCAN": 8.65, "HISS": 7.84, "r²SCAN": 5.57}, "level_above_valence_band_eV": {"HSE06": 5.82, "DD-r²SCAN": 7.21, "HISS": 6.68, "r²SCAN": 5.04}, "distance_between_the_minima_u½Å": {"HSE06": 2.65, "DD-r²SCAN": 2.84, "HISS": 3.06, "r²SCAN": 2.49}, "longest_move_of_an_atom_Å": {"HSE06": 0.29, "DD-r²SCAN": 0.29, "HISS": 0.31, "r²SCAN": 0.28}, "part_of_each_relaxation_energy_from_ions_beyond_the_cell_eV": 0.37, "states": [{"charge": 0, "net_spin_μB": 1, "structure_in_HSE06": "One Hf lies on a 6-fold site of Al, with 6 O at 2.04 to 2.26 Å.", "relaxation_energy_eV": {"HSE06": 1.73, "DD-r²SCAN": 1.82, "HISS": 1.86, "r²SCAN": 1.66}, "phonon_energy_meV": {"HSE06": 35, "DD-r²SCAN": 32, "HISS": 29, "r²SCAN": 37}, "Huang_Rhys_factor": {"HSE06": 43.0, "DD-r²SCAN": 49.0, "HISS": 55.0, "r²SCAN": 38.0}}, {"charge": -1, "net_spin_μB": 0, "structure_in_HSE06": "One Hf lies 0.36 Å from a 6-fold site of Al, with 6 O at 2.04 to 2.34 Å.", "relaxation_energy_eV": {"HSE06": 1.58, "DD-r²SCAN": 1.83, "HISS": 1.92, "r²SCAN": 1.42}, "phonon_energy_meV": {"HSE06": 46, "DD-r²SCAN": 47, "HISS": 46, "r²SCAN": 47}, "Huang_Rhys_factor": {"HSE06": 30.0, "DD-r²SCAN": 35.0, "HISS": 37.0, "r²SCAN": 26.0}}], "electron_capture": {"reaction": "Hf_Al(0) + e⁻ → Hf_Al(-1)", "centre": "neutral", "energy_released_eV": {"HSE06": 0.76, "DD-r²SCAN": 1.44, "HISS": 1.15, "r²SCAN": 0.53}, "barrier_on_the_curves_eV": {"DD-r²SCAN": 0.02, "HISS": 0.08}, "Marcus's_barrier_eV": {"HSE06": 0.12, "DD-r²SCAN": 0.02, "HISS": 0.07, "r²SCAN": 0.17}, "absorbed_light_that_frees_the_carrier_eV": {"HSE06": 2.48, "DD-r²SCAN": 3.26, "HISS": 3.01, "r²SCAN": 2.19}, "direct_multiphonon_cross_section_at_300_K_cm²": {"HSE06": 1.6e-15, "DD-r²SCAN": 7.7e-14, "HISS": 9.7e-15, "r²SCAN": 2.8e-16}, "its_range_among_the_hybrids_in_decades": 1.7, "in_HSE06": {"coupling_eV_per_u½Å": 0.15, "coupling_taken_at": "Hf_Al(-1)", "Sommerfeld_factor_at_300_K": 1.0, "coefficient_at_300_K_cm³_per_s": 3.1e-08, "cross_section_cm²": {"150 K": 5.7e-16, "450 K": 3.2e-15}, "its_activation_energy_near_300_K_eV": 0.04}}, "hole_capture": {"reaction": "Hf_Al(-1) + h⁺ → Hf_Al(0)", "centre": "attractive", "energy_released_eV": {"HSE06": 5.82, "DD-r²SCAN": 7.21, "HISS": 6.68, "r²SCAN": 5.04}, "barrier_on_the_curves_eV": {"HSE06": "over 2.5", "DD-r²SCAN": "over 2.5", "HISS": "over 2.5"}, "Marcus's_barrier_eV": {"HSE06": "over 2.5", "DD-r²SCAN": "over 2.5", "HISS": "over 2.5", "r²SCAN": 1.98}, "emitted_light_eV": {"HSE06": 4.09, "DD-r²SCAN": 5.39, "HISS": 4.82, "r²SCAN": 3.37}, "its_width_at_0_K_eV": {"HSE06": 0.74, "DD-r²SCAN": 0.75, "HISS": 0.75, "r²SCAN": 0.73}, "doubts_on_the_cross_section": "In HSE06 the capture releases over three times its relaxation energy, where one vibration gives far too little, and other routes usually take over. An attractive centre often captures much faster through its hydrogen-like states.", "direct_multiphonon_cross_section_at_300_K_cm²": {"HSE06": "under 1e-24", "DD-r²SCAN": "under 1e-24", "HISS": "under 1e-24", "r²SCAN": "under 1e-24"}, "in_HSE06": {"coupling_eV_per_u½Å": 0.0051, "coupling_taken_at": "Hf_Al(0)", "Sommerfeld_factor_at_300_K": 39.0}}, "agreement_between_methods": {"the_level_lies": {"in the gap's upper half": "HSE06, DD-r²SCAN, HISS and r²SCAN"}, "the_lower_barrier_on_the_curves_is": {"the electron's": "HSE06, DD-r²SCAN, HISS and r²SCAN"}, "the_electron's_capture_is": {"not inverted": "HSE06, DD-r²SCAN, HISS and r²SCAN"}, "the_hole's_capture_is": {"inverted": "HSE06, DD-r²SCAN, HISS and r²SCAN"}, "range_of_λ_among_the_hybrids_as_percent_of_its_mean": 13}, "atoms_in_HSE06": {"orbital_that_takes_the_carrier": "By Löwdin's projections at x = 0.5 and one k-point, which can make like atoms differ, it has 40% on Hf1 (mostly d), 13% on Al1 (mostly p), 13% on Al2 (mostly p) and 9% on O7 (mostly p), and 2% on the half of the atoms that is furthest from the defect.", "columns": "atom | place at x = 0, in Å from the defect's middle | move to x = 1, in Å | moments at x = 0 and 1, in μB | Bader charges likewise", "nearest_atoms": ["Hf1 | 0.00 0.00 0.00 | 0.04 0.00 -0.10 | 0.45 0.00 | 2.30 1.56", "O1 | 0.30 -1.78 -0.95 | 0.06 -0.07 0.04 | 0.06 0.00 | -1.65 -1.62", "O2 | 0.30 1.78 -0.96 | 0.06 0.06 0.04 | 0.06 0.00 | -1.65 -1.62", "O3 | -2.04 0.00 -0.16 | 0.02 0.00 -0.01 | 0.00 0.00 | -1.62 -1.63", "O4 | 1.90 0.00 0.87 | 0.01 0.00 0.00 | 0.00 0.00 | -1.65 -1.65", "O5 | -0.18 -1.57 1.61 | 0.00 -0.01 0.01 | 0.01 0.00 | -1.68 -1.69", "O6 | -0.18 1.57 1.61 | 0.00 0.00 0.01 | 0.01 0.00 | -1.68 -1.69", "Al1 | -0.14 1.43 -2.62 | 0.01 -0.16 0.07 | 0.09 0.00 | 2.55 2.48", "Al2 | -0.14 -1.43 -2.62 | 0.01 0.16 0.07 | 0.09 0.00 | 2.55 2.48", "O7 | -1.15 0.00 -2.93 | -0.11 0.00 -0.27 | 0.07 0.00 | -1.79 -1.76", "O8 | -1.10 2.90 -2.92 | 0.01 -0.08 0.03 | 0.00 0.00 | -1.72 -1.72", "O9 | -1.10 -2.90 -2.92 | 0.01 0.07 0.03 | 0.00 0.00 | -1.72 -1.72", "O10 | 1.16 -1.45 -3.86 | 0.01 0.00 -0.01 | 0.01 0.00 | -1.73 -1.74", "Al3 | -2.96 0.00 -3.23 | -0.05 0.00 -0.03 | 0.01 0.00 | 2.59 2.59"]}, "curves_in_HSE06": {"columns": "x | Q in u½Å | the cell's energy in eV above its own minimum, of Hf_Al(0) | of Hf_Al(-1). Brackets mark a point that the curve leaves out, as one charge's electrons are changing their state there or before it, and a dash one that wasn't obtained.", "points": ["-1.60 | -4.26 | 2.614 | –", "-1.24 | -3.29 | 1.461 | (3.067)", "-0.82 | -2.18 | 0.599 | (2.323)", "-0.35 | -0.93 | 0.112 | (1.730)", "0.00 | 0.00 | 0.000 | 1.213", "0.25 | 0.66 | 0.069 | 0.787", "0.50 | 1.33 | 0.298 | 0.390", "0.75 | 1.99 | 0.720 | 0.106", "1.00 | 2.65 | 1.363 | 0.000", "1.29 | 3.43 | 2.426 | 0.167", "1.55 | 4.11 | 3.649 | 0.618", "1.81 | 4.81 | 5.190 | 1.415", "2.08 | 5.52 | 7.059 | 2.614"]}, "host_crystal": {"primitive_cell_Å": ["0.0000 2.9100 0.0000", "-1.3533 0.0000 5.4554", "5.9045 -1.4550 -0.0128"], "supercell_matrix": [[4, -1, 0], [1, -1, -2], [3, 2, 1]], "nearest_image_Å": 12.9, "means_over_directions_in_r²SCAN": {"optical_permittivity": 3.01, "static_permittivity": 8.41, "mean_longitudinal_optical_phonon_meV": 105}, "masses_of_one_band_and_valley_in_HSE06": {"electron": {"density_of_states": 0.38, "harmonic_mean": 0.38}, "hole": {"density_of_states": 6.6, "harmonic_mean": 4.1}}}, "run_times": ["HSE06 relaxation and search for lower electronic states in our DFT code, 3 runs (190 atoms): 27 to 31 s each on one H100.", "HSE06 in our DFT code: both charges' relaxations, the points of both curves, and the searches for lower electronic states (190 atoms): 219 s on one H100.", "HSE06 relaxation of the perfect supercell, and band edges in the primitive cell, in our DFT code (190 atoms): 13 s on one H100.", "HSE06 electron–phonon couplings with the band edges in our DFT code (190 atoms): 122 s on one H100.", "DD-r²SCAN in our DFT code: both charges' relaxations, the points of both curves, and the searches for lower electronic states (190 atoms): 306 s on one H100.", "DD-r²SCAN relaxation of the perfect supercell, and band edges in the primitive cell, in our DFT code (190 atoms): 14 s on one H100.", "HISS in our DFT code: both charges' relaxations, the points of both curves, and the searches for lower electronic states (190 atoms): 233 s on one H100.", "HISS relaxation of the perfect supercell, and band edges in the primitive cell, in our DFT code (190 atoms): 23 s on one H100.", "r²SCAN in our DFT code: both charges' relaxations, the points of both curves, and the searches for lower electronic states (190 atoms): 851 s on 32 vCPUs (AMD EPYC 9755).", "r²SCAN relaxation of the perfect supercell, and band edges in the primitive cell, in our DFT code (190 atoms): 19 s on 32 vCPUs (AMD EPYC)."]}